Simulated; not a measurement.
{"formula": "Sr2Sn3Ge", "space_group": "Imm2", "property": "orbital make-up of the electronic states", "method": {"name": "r²SCAN, with Löwdin's projections of the states", "program": "our DFT code", "known_error": "In our tests on 61 crystals, our DFT code and VASP agreed within 0.05 eV on a centre and 1 point on a share nine times in ten, but another choice of orbitals often changes a share by 10 to 60% of itself, and typically moves a centre by 0.1 eV, or by 0.3 for an early metal's d and 0.7 for a metal's p."}, "notes": ["Our DFT code projects the states on free atoms' orbitals, made orthogonal by Löwdin's method, and our own script averages over energy, so counts and shares are approximate.", "A shell's centre is the mean energy of the middle 80% of its filled states, over all its element's atoms, and its marks are the means around their 10% and 90% points. Its count includes its share of the bonds, so a formally empty shell has one too.", "Energies are from the Fermi level, and states are counted down to −17 eV. A shell may have gaps between its marks, so its centre is a mean and needn't be a level. Weight in a distant band can pull a mark far out, and the centre too.", "Densities of states are of both spins, and are converged to about 5%, except beside narrow peaks and in dips. Those at the Fermi level are averaged over about 0.1 eV, so beside a steep edge they take in its tail.", "The rest of the states lies in shells that aren't named, such as most elements' outer s, or in no orbital, as between the atoms. Most metals' empty p shells aren't projected on, so their neighbours' counts and shares take in part of that weight.", "The empty d shell of Sr is projected on for the shares, and not for the counts.", "The d shell of Sr is wide enough to take in part of the neighbours' states, so its weight at the Fermi level can be too high.", "These states are calculated without spin–orbit coupling, which would split Sn 5p."], "values": {"filled_shells": {"Sn 5s": {"electrons_per_atom": 1.5, "centre_eV": -7.27, "lower_mark_eV": -9.8, "upper_mark_eV": -2.3}, "Sn 5p": {"electrons_per_atom": 3.1, "centre_eV": -2.51, "lower_mark_eV": -6.9, "upper_mark_eV": -0.7}, "Ge 4s": {"electrons_per_atom": 1.6, "centre_eV": -8.36, "lower_mark_eV": -10.2, "upper_mark_eV": -2.7}, "Ge 4p": {"electrons_per_atom": 3.1, "centre_eV": -2.65, "lower_mark_eV": -6.8, "upper_mark_eV": -0.8}}, "states_at_the_fermi_level_per_eV_per_atom": 0.35, "mean_states_per_eV_per_atom_in_ranges_from_the_fermi_level": {"−1.5 to 0 eV": 0.57, "−0.3 to 0 eV": 0.34, "0 to 0.3 eV": 0.36, "0 to 1.5 eV": 0.44}, "shares_at_the_fermi_level_percent": {"Sn 5p": 43, "Sr 4d": 25, "Ge 4p": 13, "Sn 5s": 9, "Ge 4s": 4, "the rest": 4}, "states_at_the_fermi_level_per_eV_per_atom_of_its_element": {"Sr 4d": 0.27, "Sn 5s": 0.067, "Sn 5p": 0.3, "Ge 4s": 0.089, "Ge 4p": 0.28}}, "structure": {"cell": {"a": 4.422, "b": 9.331, "c": 9.198}, "sites": [["Sr", "4d", 0, 0.2478, 0], ["Sn", "2a", 0, 0, 0.3198], ["Sn", "2a", 0, 0, 0.6496], ["Sn", "2b", 0, 0.5, 0.3429], ["Ge", "2b", 0, 0.5, 0.6478]], "relaxed_in": "r²SCAN", "starting_structure": "a calculated one from the Alexandria database"}, "ground_state": {"method": "r²SCAN", "program": "our DFT code", "energy_above_hull_meV_per_atom": 119, "magnetic_order": "none"}, "notes_on_the_results": {"notes": ["Within 1.5 eV of the Fermi level the density of states, per eV and atom and averaged over about 0.1 eV, is highest (0.97) at −1.10 eV. It stays above half of that from −1.53 to −0.68 eV, which reaches beyond those 1.5 eV. Within 1.5 eV of the Fermi level it is lowest (0.34) at +0.45 eV.", "The remaining notes are on the crystal's structure and ground state.", "The crystal's relaxation began in space group Cm with 6 atoms in the primitive cell, and ended within 0.03 Å of the higher symmetry of space group Imm2."]}, "run_times": {"this_property": ["Our DFT code, r²SCAN single point with density of states, 2 runs (6 atoms, 9×9×9 k-mesh, 17×17×17 k-mesh for the density of states): 2.7 to 3.0 min each on 16 vCPUs (Intel Xeon).", "Of these, the runs added for the analysis of the shells (methods run: r²SCAN) used 43 vCPU-minutes.", "Of these, the runs added for the analysis of the Fermi level (methods run: r²SCAN) used 49 vCPU-minutes.", "A calculation may also rest on runs that weren't added for it."]}}